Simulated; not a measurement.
{"formula": "ScZr2Pt9", "space_group": "P4/mmm", "property": "electric field gradients and quadrupole couplings", "method": {"name": "r²SCAN", "program": "dft", "known_error": "These runs use's own PAW data, which differ from the ground state's."}, "notes": ["The gradients are for atoms at rest. Vzz is the tensor's principal value of largest size. A coupling is the size of eQVzz/h, for the isotope's tabulated quadrupole moment Q (Stone, IAEA, INDC(NDS)-0833, 2021). A site's number counts its element's sites in the structure's order.", "Spin–orbit coupling is left out, which can move the gradients at and beside Pt. In our tests it moved some heavy elements' by next to nothing, and Bi's in Bi₂Se₃ by over half."], "caution": "Some of these results are doubtful; see the notes after them.", "structure": {"cell": {"a": 4.008, "c": 12.017}, "sites": [["Sc", "1a", 0, 0, 0], ["Zr", "2g", 0, 0, 0.3303], ["Pt", "1c", 0.5, 0.5, 0], ["Pt", "2e", 0, 0.5, 0.5], ["Pt", "2h", 0.5, 0.5, 0.3333], ["Pt", "4i", 0, 0.5, 0.1663]], "relaxed_in": "r²SCAN", "starting_structure": "a calculated one from the Alexandria database"}, "values": {"sites": {"Sc": {"Vzz_1e21_V_per_m2": 0.19, "asymmetry": 0.0, "isotope": "45Sc", "quadrupole_coupling_size_MHz": 1.0, "highest_NQR_line_MHz": 0.215}, "Zr": {"Vzz_1e21_V_per_m2": null}, "Pt1": {"Vzz_1e21_V_per_m2": -7.74, "asymmetry": 0.0, "Vzz_axis": "along c"}, "Pt2": {"Vzz_1e21_V_per_m2": -8.29, "asymmetry": 0.0, "Vzz_axis": "at right angles to c"}, "Pt3": {"Vzz_1e21_V_per_m2": -8.74, "asymmetry": 0.0, "Vzz_axis": "along c"}, "Pt4": {"Vzz_1e21_V_per_m2": -8.72, "asymmetry": 0.01, "Vzz_axis": "at right angles to c"}}}, "ground_state": {"method": "r²SCAN", "program": "dft", "energy_above_hull_meV_per_atom": 0, "magnetic_order": "none"}, "notes_on_the_results": {"notes": ["In 10²¹ V/m², Vzz comes out as −0.18 (asymmetry 0.00) at Zr. That isn't given as a value, since it changes much with the k-points.", "By Löwdin's projections in the DFT code, Pt2's d orbitals hold 8.98 electrons, and dxy + dx²−y² − (dxz + dyz)/2 − dz² is 0.00, with z along the axis of Vzz; Pt3's d orbitals hold 8.98 electrons, and dxy + dx²−y² − (dxz + dyz)/2 − dz² is 0.00, with z along the axis of Vzz; Pt4's d orbitals hold 8.99 electrons, and dxy + dx²−y² − (dxz + dyz)/2 − dz² is +0.02, with z along the axis of Vzz. These counts move charge from anions to cations, so they compare only between sites with like neighbours, and to about 0.03 electron. A positive imbalance makes Vzz more positive, but uneven p orbitals, which aren't counted, often outweigh it.", "The gradient at Pt1, Pt2, Pt3 and Pt4 is what is left of large parts that cancel.", "At Sc, a coarser mesh of k-points may change the gradient by up to a quarter, or by 0.04 × 10²¹ V/m² where it is small.", "We haven't compared a gradient at Pt1, Pt2, Pt3 and Pt4 with measurement, so the known error doesn't cover it."]}, "run_times": {"this_property": ["r²SCAN single point with electric field gradients (12 atoms, 968 k-points): 45 s on 4 vCPUs (Intel Xeon).", "r²SCAN single point with electric field gradients on a coarser k-mesh as a check (12 atoms, 432 k-points): 56 s on 4 vCPUs (Intel Xeon).", "r²SCAN single point (12 atoms, 432 k-points): 47 s on 4 vCPUs (Intel Xeon).", "Together these used 9.9 vCPU-minutes."]}}